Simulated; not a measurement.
{"formula": "Ba4Au3Ge20", "space_group": "Pm-3n", "property": "sound speeds, the Debye temperature, and rough estimates of the thermal conductivity", "method": {"name": "Christoffel's equation for sound, starting from the crystal as relaxed in AM05", "program": "VASP 6.6.1", "in_general": "The elastic constants, from strained cells in the ground state's own method, give the speeds and the Debye temperature. Cahill's model gives the conductivity of a glass, and Slack's formula a rough one for the crystal, with no scattering calculated and the anharmonicity guessed from Poisson's ratio. In our test on 51 measured crystals, with r²SCAN's elastic constants, Slack's was typically off by a factor of 2.6, either way. The ground state's own program gives the stresses. Our own scripts fit the elastic constants to them, and apply the published formulas."}, "structure": {"cell": {"a": 10.791}, "sites": [["Ba", "2a", 0, 0, 0], ["Ba", "6c", 0.25, 0, 0.5], ["Au", "6d", 0.25, 0.5, 0], ["Ge", "16i", 0.1831, 0.1831, 0.1831], ["Ge", "24k", 0, 0.1169, 0.309]], "relaxed_in": "AM05", "starting_structure": "a calculated one from the Materials Project"}, "values": {"longitudinal_sound_speed_of_a_polycrystal_in_km/s": null, "shear_sound_speed_of_a_polycrystal_in_km/s": null, "Debye_mean_of_the_sound_speeds_in_km/s": null, "highest_sound_speed_in_any_direction_in_km/s": null, "lowest_sound_speed_in_any_direction_in_km/s": null, "acoustic_impedance_of_a_polycrystal_in_MRayl": null, "Debye_temperature_from_the_elastic_constants_in_K": null, "least_lattice_thermal_conductivity_at_300_K_by_Cahill's_model_in_W/(m_K)": null, "lattice_thermal_conductivity_at_300_K_by_Slack's_formula_in_W/(m_K)": null}, "notes_on_the_results": {"notes": ["Sound, from the elastic constants by VASP's AM05: not settled, since a strained cell's calculation failed."]}, "run_times": {"this_calculation": ["The learned potential PET-OMat, finite-difference Hessian to precondition DFT's relaxation (54 atoms): 14 s on 4 vCPUs (AMD EPYC).", "VASP, AM05 relaxation in a fixed cell for the elastic constants, unfinished (54 atoms, 6×6×6 k-mesh): 3.6 h on 32 vCPUs (AMD EPYC).", "Together these used 116 vCPU-hours."]}}